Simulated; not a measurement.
{"formula": "Cs2(OH)Br", "space_group": "P2_1/m", "property": "band gap", "method": {"name": "HSE06, without phonons or spin–orbit coupling, but for the values that name the coupling", "program": "dft", "known_error": "In our tests on crystals other than halides to which it gave 4 to 6 eV, HSE06 missed 14 measured band gaps by 0.4 eV on average, nearly always too narrow, and 28 edges of absorption by as much, either way."}, "notes": ["Coordinates of k are in the reciprocal axes of the conventional cell."], "values": {"band_gap_eV": 5.0, "gap_type": "indirect", "valence_top_at": "zone-boundary point k = (0.5, 0.5, 0)", "conduction_bottom_at": "Γ", "least_direct_gap_eV": 5.17, "least_direct_gap_at": "Γ", "band_gap_with_spin_orbit_eV": 5.0}, "structure": {"cell": {"a": 7.143, "b": 4.65, "c": 9.43, "beta": 108.87}, "sites": [["Cs", "2e", 0.2057, 0.25, 0.3834], ["Cs", "2e", 0.2224, 0.25, 0.962], ["O", "2e", 0.806, 0.25, 0.8304], ["H", "2e", 0.6632, 0.25, 0.7912], ["Br", "2e", 0.6713, 0.25, 0.3024]], "relaxed_in": "r²SCAN+rVV10", "starting_structure": "a calculated one, made by putting other elements into a structure from the Materials Project or the Crystallography Open Database and relaxing it with the learned potential PET-OMat"}, "ground_state": {"method": "r²SCAN+rVV10", "program": "dft", "energy_above_hull_meV_per_atom": 22, "band_gap_eV": 3.99, "magnetic_order": "none"}, "notes_on_the_results": {"notes": ["Spin–orbit coupling doesn't change the gap in r²SCAN on this structure, and so is taken not to change HSE06's."]}, "run_times": {"this_property": ["HSE06 single point with band energies (10 atoms, 24 k-points, bands at 5 k-points): 10 s on 16 vCPUs (Intel Xeon).", "r²SCAN single point, 2 runs (10 atoms): 10 s (36 k-points) and 17 s (140 k-points) on 4 vCPUs (Intel Xeon).", "r²SCAN single point with band energies (10 atoms, 36 k-points, bands at 93 k-points): 8 s on 16 vCPUs (Intel Xeon).", "r²SCAN single point with band energies (10 atoms, 36 k-points, bands at 25 k-points): 18 s on 4 vCPUs (Intel Xeon).", "r²SCAN+SOC single point with band energies (10 atoms, 36 k-points, with a search for the band edges over many further k-points): 11 s on 16 vCPUs (Intel Xeon).", "Together these used 11 vCPU-minutes.", "Of these, the runs added for a study of the band edges with spin–orbit coupling (methods run: r²SCAN, r²SCAN+SOC) used 8.1 vCPU-minutes.", "A calculation may also rest on runs that weren't added for it."]}}